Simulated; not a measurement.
{"formula": "Ta6RhSb", "space_group": "Pm-3", "property": "electric field gradients and quadrupole couplings", "method": {"name": "r²SCAN", "program": "dft", "known_error": "In our tests on 74 crystals, 83 quadrupole couplings of various elements lay typically 10% from the measured ones, and within 25% four times in five, though small ones can be far off."}, "notes": ["The gradients are for atoms at rest. Vzz is the tensor's principal value of largest size. A coupling is the size of eQVzz/h, for the isotope's tabulated quadrupole moment Q (Stone, IAEA, INDC(NDS)-0833, 2021).", "Spin–orbit coupling is left out, which can move the gradients at and beside Ta and Sb. In our tests it moved some heavy elements' by next to nothing, and Bi's in Bi₂Se₃ by over half."], "caution": "Some of these results are doubtful; see the notes after them.", "structure": {"cell": {"a": 5.215}, "sites": [["Ta", "6f", 0.2467, 0, 0.5], ["Rh", "1a", 0, 0, 0], ["Sb", "1b", 0.5, 0.5, 0.5]], "relaxed_in": "r²SCAN", "starting_structure": "a calculated one from the Open Quantum Materials Database"}, "values": {"sites": {"Ta": {"Vzz_1e21_V_per_m2": 15.9, "asymmetry": 0.95, "Vzz_axis": "along ⟨100⟩", "isotope": "181Ta", "quadrupole_coupling_size_MHz": 1215, "highest_NQR_line_MHz": 235}, "Rh": {"Vzz_1e21_V_per_m2": 0.0}, "Sb": {"Vzz_1e21_V_per_m2": 0.0}}}, "ground_state": {"method": "r²SCAN", "program": "dft", "energy_above_hull_meV_per_atom": 91, "magnetic_order": "none"}, "notes_on_the_results": {"notes": ["By Löwdin's projections, Ta's d orbitals hold 4.15 electrons, and dxy + dx²−y² − (dxz + dyz)/2 − dz² is +0.11, with z along the axis of Vzz. These counts move charge from anions to cations, so they compare only between sites with like neighbours, and to about 0.03 electron. A positive imbalance makes Vzz more positive, but uneven p orbitals, which aren't counted, often outweigh it.", "Where the asymmetry is near 1, Vzz's sign and axis say little."]}, "run_times": {"this_property": ["r²SCAN single point with electric field gradients (8 atoms, 2,662 k-points): 5 s on 16 vCPUs (AMD EPYC).", "r²SCAN single point with electric field gradients (8 atoms, 1,372 k-points): 14 s on 4 vCPUs (AMD EPYC).", "r²SCAN single point (8 atoms, 686 k-points): 24 s on 4 vCPUs (Intel Xeon).", "Together these used 3.9 vCPU-minutes."]}}